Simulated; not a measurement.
{"fragment": "Al(hfac)", "formula": "AlC5HO2F6", "abbreviations": {"hfac": "hexafluoroacetylacetonate, C5HO2F6"}, "face": "Rh(100)", "about": "Part of a network of reactions for the thermal atomic layer deposition of Rh on itself. The slab was cut from the crystal at rev-vdW-DF2's lattice (a = 3.811 Å), and is 7.6 Å thick, with its lowest 60% of atoms held. In rev-vdW-DF2 its surface energy is 14% above that of the lowest face that was tried, (111). In rev-vdW-DF2's tests of this slab with Cl, CO and an adatom, a finer k-mesh than the energies' moved an energy of adsorption by up to 0.01 eV (0.6%), a wider cell (where the site was the same) by 0.007 eV (0.4%), and more held layers by 0.02 eV (1.1%), where the percentages are of those energies' mean size.", "method": "Plane-wave PAW DFT. rev-vdW-DF2 made the structures and vibrations, from starts that learned potentials proposed, and r²SCAN+rVV10, optB88-vdW and RPBE are single points on those structures. optB88-vdW is close kin to rev-vdW-DF2, so their agreement shows little, and RPBE has no dispersion, so it binds large fragments too weakly. A star marks what is adsorbed. Each fragment is alone in its cell on a clean face, where a film that grows is crowded and rough. Energies are electronic, with no zero-point energy unless they say so. The slab is Rh125, with its lowest 75 atoms held, in a cell of 1.82 nm² by 25 Å, with a dipole correction. Its k-mesh is 2×2 shifted for structures and 3×3 shifted for energies, which are extrapolated from a Gaussian smearing of 0.2 eV. Each energy had a search for lower electronic states. rev-vdW-DF2's also tested for a magnet, and the other methods have spin only where it found one. Free molecules and solids were relaxed in rev-vdW-DF2 too, in cells and meshes of their own, and each method has one cutoff for them and the slab. Atoms count as bonded within 1.22 times the sum of their covalent radii plus 0.1 Å, and hollows of different stacking aren't told apart. Wavenumbers are with the slab held still, so by the reduced mass the stretch of a bond to one of its atoms is too low, by up to about half where that atom is much the lighter.", "search": "The learned potential PET-MAD relaxed 112 starts, which were made by docking it at random sites. It then tried 96 changes to the lowest. Another learned potential relaxed 144 more starts. DFT relaxed 4 of the proposed structures.", "known_errors": ["Against 9 binding energies of H, O and small molecules on Ru, Rh and Ir, derived from measurements, the mean absolute error was 0.33 eV (29% of the mean size) in rev-vdW-DF2, 0.49 (43%) in r²SCAN+rVV10, 0.33 (29%) in optB88-vdW and 0.29 (25%) in RPBE. In rev-vdW-DF2, all of them were too strong. RPBE's error is mostly that of NH₃ and two alkanes, which it binds too weakly or not at all. In rev-vdW-DF2, 7 differences between them of over 0.2 eV (0.61 on average) were 25% off, and 100% had the right sign. So rev-vdW-DF2 missed our pass mark (0.2 eV and 25%, with differences under 50% off and 85% right in sign). Trends between faces are barely tested. No measured case had a halogen, a precursor or a large ligand, or was on Mo or a compound.", "In all 26 whole reactions that were checked against tabulated enthalpies (of metal halides, carbonyls and RuO₄), all four methods put the way from the gaseous precursor to the film too far uphill, by a mean 1.6 to 1.9 eV a molecule (47% to 57% of the mean size). Their spread doesn't show this error, and how it's shared among the steps is unknown.", "A random 75 early fragments were searched again, about three times as hard and from another seed. In rev-vdW-DF2 that found a state over 0.1 eV lower (3% of a mean formation energy) in 6 of them, by at most 0.8 eV. The larger ones among them had had about 50 to 65 starts on PET-MAD, where later ones have 112."], "first_starts_that_became_something_else_on_PET-MAD": {"Al(CF3C(O)CC(CF3)O)* + H*": 15, "Al(CF2C(O)CHC(CF3)O)* + F*": 5, "Al(CF2C(O)CC(CF3)O)* + F* + H*": 2, "Al(CF3C(O)CHC(CF)O)* + 2 F*": 1, "others": 1}, "formation_energy_eV": {"reaction": "Al(solid) + 2 H2O(g) + 5 CH4(g) + 6 HF(g) → Al(hfac)* + 14.5 H2(g)", "rev-vdW-DF2": 5.72, "r²SCAN+rVV10": 5.8, "optB88-vdW": 5.33, "RPBE": 9.5, "range": "4.17 eV, 63% of their mean size (0.47 eV without RPBE)", "signs": "agree"}, "in_rev-vdW-DF2": {"bonded": "Al to 4 Rh; O to 2 Rh; C to 1 Rh (×3)", "bonds_to_the_slab_Å": {"Al1–Rh(s)": [2.45, 2.47, 2.53, 2.56], "O2–Rh(s)": [2.1, 2.18], "C3–Rh(s)": [2.18], "C4–Rh(s)": [2.16], "C6–Rh(s)": [2.15]}, "own_bonds_Å": {"O2–C3": 1.33, "C3–C4": 1.47, "Al1–C6": 2.46, "C4–C6": 1.5, "Al1–O7": 1.76, "C6–O7": 1.4, "C6–C8": 1.54, "C8–F9": 1.35, "C8–F10": 1.35, "C8–F11": 1.37, "C3–C12": 1.54, "C12–F13": 1.35, "C12–F14": 1.36, "C12–F15": 1.36}, "bader_charge_e": 0.44, "bader_charges_e": {"Al1": 1.93, "O2": -0.97, "C3": 0.58, "C4": -0.09, "C6": 0.45, "O7": -1.24, "C8": 1.72, "F9": -0.64, "F10": -0.61, "F11": -0.65, "C12": 1.76, "F13": -0.64, "F14": -0.61, "F15": -0.64}, "work_function_eV": {"clean": 5.37, "with_it": 5.58}, "d_band_centre_of_the_bonded_atoms_when_clean_eV": -1.69, "largest_move_of_a_slab_atom_Å": 0.17, "wavenumbers_cm-1": "36 49 55 58 71 81 112 141 178 200 207 220 235 252 288 307 333 360 411 433 453 471 508 544 559 585 626 654 700 739 766 793 880 951 994 1046 1071 1088 1100 1123 1166 1200 1267 1332 2973", "poses_and_their_eV_above_it_on_the_structures_mesh": [["Al to 4 Rh; O to 2 Rh; C to 1 Rh (×3)", 0.0], ["Al to 4 Rh; O to 2 Rh; C to 1 Rh (×2); C to 2 Rh", 0.02], ["Al to 4 Rh; C to 1 Rh (×2); C to 2 Rh; O to 1 Rh", 0.11], ["Al to 4 Rh; C to 1 Rh (×3)", 0.26]], "structure_Å": "Al1 0.00 0.00 1.64; O2 1.47 -2.91 1.70; C3 0.50 -3.75 2.05; C4 -0.92 -3.40 2.04; H5 -1.54 -4.14 2.59; C6 -1.33 -1.98 2.25; O7 -0.43 -1.14 2.90; C8 -2.65 -1.87 3.03; F9 -3.15 -0.61 3.02; F10 -2.45 -2.21 4.32; F11 -3.64 -2.70 2.56; C12 0.93 -4.74 3.15; F13 2.22 -5.12 3.04; F14 0.78 -4.15 4.36; F15 0.16 -5.85 3.14; Rh(s) 1.37 -1.44 0.08; Rh(s) 1.36 1.25 0.02; Rh(s) -1.44 -1.51 0.15; Rh(s) -1.38 1.24 0.01; Rh(s) 1.35 -4.29 0.11; Rh(s) -1.36 -4.16 0.07"}, "run_times": ["a search for a fragment's poses with the learned potential PET-MAD (140 atoms): 1,938 s on 16 vCPUs (AMD EPYC).", "relaxations with a learned potential, and not DFT (140 atoms): 35 s on one shared H100.", "rev-vdW-DF2 relaxation of a slab, 5 runs (125 to 140 atoms): 209 to 565 s each on 16 vCPUs (Intel Xeon).", "a run of the DFT code that needed more memory, 3 runs (125 to 140 atoms): 315 to 912 s each on 16 vCPUs (AMD EPYC, Intel Xeon).", "rev-vdW-DF2 single point on a slab, with a search for lower electronic states, 3 runs (125 to 140 atoms): 469 to 1,073 s each on 32 vCPUs (AMD EPYC, Intel Xeon).", "r²SCAN+rVV10 single point on a slab, with a search for lower electronic states, 2 runs (125 to 140 atoms): 561 to 881 s each on 16 vCPUs (Intel Xeon).", "optB88-vdW single point on a slab, with a search for lower electronic states, 2 runs (125 to 140 atoms): 151 to 538 s each on 16 vCPUs (AMD EPYC, Intel Xeon).", "RPBE single point on a slab, with a search for lower electronic states, 2 runs (125 to 140 atoms): 122 to 285 s each on 16 vCPUs (AMD EPYC, Intel Xeon).", "rev-vdW-DF2 single point on a slab, with a search for lower electronic states (125 atoms): 210 s on 16 vCPUs (Intel Xeon).", "rev-vdW-DF2 force constants of an adsorbate by finite differences in the DFT code, 3 runs (140 atoms): 1,441 to 4,317 s each on 16 vCPUs (AMD EPYC, Intel Xeon)."]}